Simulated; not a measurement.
{"formula": "BaSrAuGe3", "space_group": "Fmmm", "property": "orbital make-up of the electronic states", "method": {"name": "r²SCAN, with Löwdin's projections of the states", "program": "our DFT code", "known_error": "In our tests on 61 crystals, our DFT code and VASP agreed within 0.05 eV on a centre and 1 point on a share nine times in ten, but another choice of orbitals often changes a share by 10 to 60% of itself, and typically moves a centre by 0.1 eV, or by 0.3 for an early metal's d and 0.7 for a metal's p."}, "notes": ["Our DFT code projects the states on free atoms' orbitals, made orthogonal by Löwdin's method, and our own script averages over energy, so counts and shares are approximate.", "A shell's centre is the mean energy of the middle 80% of its filled states, over all its element's atoms, and its marks are the means around their 10% and 90% points. Its count includes its share of the bonds, so a formally empty shell has one too.", "Energies are from the Fermi level, and states are counted down to −12 eV, or −17 for Ba 5p, Ge 4s and Ge 4p. A shell may have gaps between its marks, so its centre is a mean and needn't be a level. Weight in a distant band can pull a mark far out, and the centre too.", "Densities of states are of both spins, and are converged to about 5%, except beside narrow peaks and in dips. Those at the Fermi level are averaged over about 0.1 eV, so beside a steep edge they take in its tail.", "The rest of the states lies in shells that aren't named, such as most elements' outer s, or in no orbital, as between the atoms. Most metals' empty p shells aren't projected on, so their neighbours' counts and shares take in part of that weight.", "The empty d shells of Ba and Sr are projected on for the shares, and not for the counts.", "The d shells of Ba and Sr are wide enough to take in part of the neighbours' states, so their weight at the Fermi level can be too high.", "These states are calculated without spin–orbit coupling, which would split Au 5d and Ba 5p."], "values": {"filled_shells": {"Ba 5p": {"electrons_per_atom": 6.0, "centre_eV": -13.84, "lower_mark_eV": -14.0, "upper_mark_eV": -13.1}, "Au 5d": {"electrons_per_atom": 9.7, "centre_eV": -5.14, "lower_mark_eV": -6.1, "upper_mark_eV": -4.1}, "Ge 4s": {"electrons_per_atom": 1.5, "centre_eV": -8.88, "lower_mark_eV": -11.1, "upper_mark_eV": -3.8}, "Ge 4p": {"electrons_per_atom": 3.4, "centre_eV": -2.92, "lower_mark_eV": -7.5, "upper_mark_eV": -0.7}}, "states_at_the_fermi_level_per_eV_per_atom": 0.17, "mean_states_per_eV_per_atom_in_ranges_from_the_fermi_level": {"−1.5 to 0 eV": 0.33, "−0.3 to 0 eV": 0.14, "0 to 0.3 eV": 0.27, "0 to 1.5 eV": 0.41}, "shares_at_the_fermi_level_percent": {"Ge 4p": 43, "Ba 5d": 27, "Sr 4d": 13, "Ge 4s": 3, "Au 5d": 2, "the rest": 11}, "states_at_the_fermi_level_per_eV_per_atom_of_its_element": {"Ba 5d": 0.28, "Sr 4d": 0.14, "Au 5d": 0.024, "Ge 4s": 0.009, "Ge 4p": 0.15}}, "structure": {"cell": {"a": 8.739, "b": 9.605, "c": 15.154}, "sites": [["Ba", "8f", 0.25, 0.25, 0.25], ["Sr", "8h", 0, 0.2468, 0], ["Au", "8i", 0, 0, 0.3366], ["Ge", "8i", 0, 0, 0.164], ["Ge", "16n", 0.248, 0, 0.0811]], "relaxed_in": "r²SCAN", "starting_structure": "a calculated one from the Open Quantum Materials Database"}, "ground_state": {"method": "r²SCAN", "program": "our DFT code", "energy_above_hull_meV_per_atom": 14, "magnetic_order": "none"}, "notes_on_the_results": {"notes": ["Within 1.5 eV of the Fermi level the density of states, per eV and atom and averaged over about 0.1 eV, is highest (0.72) at −0.80 eV. It stays above half of that from −0.97 to −0.38 eV. Within 1.5 eV of the Fermi level it is lowest (0.13) at −0.10 eV.", "The remaining notes are on the crystal's structure and ground state.", "Another structure of this formula, one from OQMD in space group Fmmm too but with its atoms arranged differently, lies 11 meV per atom below the crystal."]}, "run_times": {"this_property": ["Our DFT code, r²SCAN single point with density of states, 2 runs (12 atoms, 6×6×6 k-mesh, 11×11×11 k-mesh for the density of states): 76 s to 2.3 min each on 16 vCPUs (Intel Xeon).", "Of these, the runs added for the analysis of the shells (methods run: r²SCAN) used 20 vCPU-minutes.", "Of these, the runs added for the analysis of the Fermi level (methods run: r²SCAN) used 37 vCPU-minutes.", "A calculation may also rest on runs that weren't added for it."]}}